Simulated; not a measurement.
{"reaction": "RuCp2 → RuCp + Cp", "what": "Loss of Cp from bis(cyclopentadienyl)ruthenium as a radical, in the gas", "ligands": {"Cp": "cyclopentadienyl"}, "about": "Each species is calculated as one uncharged molecule in vacuum, in its lowest form found, whatever its form in a real solid, liquid or vapour. Molecules are chosen to fill series, and some have never been made.", "series": ["Loss of Cp from MCp2 as a radical, in the gas", "Loss of X from RuX2 as a radical, in the gas"], "method": {"program": "The DFT code, in Gaussian basis sets, with all electrons and scalar relativity (X2C).", "structures": "Shapes, conformers and spins were searched with the learned potential OrbMol-v2. The lowest few of each spin were then relaxed in PBE0-D3(BJ), which also gave the harmonic vibrations. That used x2c-TZVPPall on C and H, and the energies' basis on other atoms.", "energies": "Single points on those structures, each with a search for lower electronic states, in x2c-TZVPPall (quadruple zeta from K on) with added diffuse functions, and with no counterpoise correction. Open shells are unrestricted, and so is a singlet where that lowers it. Each species has the spin that is lowest in ωB97M-V, which is the main method. ωB97M(2) is a double hybrid. Its second-order term can fail badly for a partly filled d shell, above all in the first row.", "CCSD(T)": "On restricted Hartree–Fock orbitals, in x2c-TZVPPall, plus MP2's change on going to x2c-QZVPPall with added diffuse functions. Hf to Hg instead have cc-pwCVTZ-PP and cc-pwCVQZ-PP, with core potentials. The valence is correlated, with any shells just under it, and the rest is frozen. It isn't extrapolated to a complete basis.", "thermal_terms": "An ideal gas at 1 bar, of rigid rotors with PBE0-D3(BJ)'s unscaled harmonic vibrations. The entropy of modes under about 100 cm⁻¹ is damped by Grimme's formula. Only one conformer counts, so entropies and free energies of floppy molecules are rough. All the methods share these terms, and the spin–orbit shift.", "charges_and_bond_orders": "Intrinsic charges and spin populations come from the DFT code's own form of intrinsic atomic orbitals, and bond orders are Wiberg–Mayer indices in similar orbitals.", "spin_orbit_coupling": "Its shift is that of self-consistent two-component PBE0, in a triple-zeta basis with spin–orbit core potentials on heavy atoms. A light degenerate radical has its first-order lowering instead, and a free F, Cl or Br atom has its hydride's shift plus that lowering (an atom's from the DFT code's built-in PBE atom)."}, "check_against_measurements": "This reaction counts as unchecked, as the check had too few cases like it. On 30 measured transition metals' bond enthalpies (nearly all to F, Cl or methyl, and none of them to Zr or Hf), ωB97M-V is off by a mean of 18 kJ/mol (4.8%), and passes the marks that were set beforehand.", "check_of_the_search": "Of 139 random reactions that were searched again, with 2.5 times the effort and other random starts, 0 of 263 species and 2 of 32 saddles came out over 4 kJ/mol lower. The largest fall in a barrier was 41 kJ/mol (13%). The reaction enthalpies moved by a mean of 0.1 kJ/mol (0.04%). That leaves out 1 whose repeat hadn't ended.", "doubts": ["Some of these results are doubtful; see the notes after them."], "products_less_reactants": {"enthalpy_at_298_K_kJ_per_mol": {"ωB97M-V": 579.8, "PBE0-D3(BJ)": 578.4, "r²SCAN-D4": 577.0, "ωB97M(2)": 631.3, "CCSD(T)": 612.6}, "agreement": "The 5 values agree on its sign. They span 54 kJ/mol, or 9% of ωB97M-V's.", "its_parts_kJ_per_mol": {"ωB97M-V electronic energy": 600.9, "spin–orbit shift": -1.7, "PBE0-D3(BJ) zero-point energy": -26.9, "heating to 298 K": 7.6}, "PBE0-D3(BJ)_entropy_at_298_K_J_per_mol_K": 242, "ωB97M-V_Gibbs_energy_at_1_bar_kJ_per_mol": {"298 K": 508, "500 K": 459, "700 K": 411}, "D3(BJ)_dispersion's_part_of_PBE0's_value_kJ_per_mol": 15.6}, "the_broken_bond_in_PBE0-D3(BJ)": {"ligand": "Cp", "binds": "by 5 of its 5 possible donor atoms", "distances_Å": {"Ru–C": [2.17, 2.17, 2.17, 2.17, 2.17]}, "sum_of_those_bonds'_orders": 1.74, "ligand's_intrinsic_charge_e": -0.29, "ligand's_Bader_charge_e": -0.31, "electronic_energy_to_part_the_unrelaxed_fragments_kJ_per_mol": 630, "their_relaxation_afterwards_kJ_per_mol": {"the rest": -9, "the ligand": -20}}, "ceilings_on_the_rate": {"method": "A rough ceiling, as no path was searched: the equilibrium constant, times the rate at which the two products would rejoin if every collision of hard spheres 5 Å across did so, and at most kT/h. A barrier to rejoining, a change of spin or the need to line up makes the real rate lower, perhaps by powers of ten. It's the forward rate alone, in the high-pressure limit, so a small molecule at a reactor's pressure can be far slower, and a surface far faster. The rates aren't checked against measurements, and an error of 10 kJ/mol changes one 8-fold at 300 °C. The methods share their entropies, whose error can be tenfold too, and isn't in the spread.", "200 °C": {"log10_of_the_rate_per_s": {"PBE0-D3(BJ)": -41.5, "r²SCAN-D4": -41.4, "ωB97M(2)": -47.4, "CCSD(T)": -45.3}, "spread_across_methods_in_powers_of_ten": 6.0, "in_ωB97M-V": {"set_by": "the products' parting", "ΔH_kJ_per_mol": 581, "log10_of_the_prefactor_of_exp(−ΔH/RT)_per_s": 22.5}}, "300 °C": {"log10_of_the_rate_per_s": {"PBE0-D3(BJ)": -30.4, "r²SCAN-D4": -30.3, "ωB97M(2)": -35.2, "CCSD(T)": -33.5}, "spread_across_methods_in_powers_of_ten": 5.0, "in_ωB97M-V": {"set_by": "the products' parting", "ΔH_kJ_per_mol": 581, "log10_of_the_prefactor_of_exp(−ΔH/RT)_per_s": 22.4}}, "400 °C": {"log10_of_the_rate_per_s": {"PBE0-D3(BJ)": -22.6, "r²SCAN-D4": -22.5, "ωB97M(2)": -26.7, "CCSD(T)": -25.3}, "spread_across_methods_in_powers_of_ten": 4.2, "in_ωB97M-V": {"set_by": "the products' parting", "ΔH_kJ_per_mol": 581, "log10_of_the_prefactor_of_exp(−ΔH/RT)_per_s": 22.3}}}, "species": [{"species": "RuCp2", "name": "bis(cyclopentadienyl)ruthenium", "formula": "C10H10Ru", "spin": "singlet", "spins_tried": ["singlet", "triplet", "quintet"], "starts_relaxed": {"by the learned potential": 46, "by DFT, until clearly higher": 3}, "in_PBE0-D3(BJ)": {"bonds_to_the_centre": [{"ligand": "Cp", "count": 2, "binds": "by 5 of its 5 possible donor atoms", "distances_Å": {"Ru–C": [2.17, 2.17, 2.17, 2.17, 2.17]}, "sum_of_those_bonds'_orders": 1.74, "ligand's_intrinsic_charge_e": -0.29}], "angles_degrees": {"Cp–Ru–Cp": [180]}, "centre's_charge_e": {"intrinsic": 0.59, "Bader": 0.62}, "dipole_moment_D": 0.0, "highest_filled_level_eV": -6.02, "orbital_gap_eV": 5.87, "zero_point_energy_kJ_per_mol": 446.1, "entropy_at_298_K_J_per_mol_K": 363, "strongest_harmonic_infrared_bands_[cm⁻¹,km/mol]": [[469, 48], [829, 74], [1029, 34], [1144, 29], [3261, 26]], "atoms_Å": "Ru 0.000 0.000 0.000; C -0.090 -0.221 -2.157; C 1.058 0.549 -1.814; C 0.614 1.731 -1.156; C -0.808 1.692 -1.092; C -1.243 0.486 -1.711; H -0.087 -1.169 -2.671; H 2.083 0.285 -2.022; H 1.245 2.520 -0.778; H -1.443 2.448 -0.658; H -2.267 0.168 -1.828; C 0.098 -1.916 1.015; C -1.055 -1.209 1.461; C -0.620 -0.003 2.080; C 0.802 0.036 2.016; C 1.245 -1.146 1.358; H 0.101 -2.870 0.512; H -2.078 -1.534 1.355; H -1.256 0.746 2.525; H 1.432 0.820 2.405; H 2.271 -1.415 1.161"}}, {"species": "RuCp", "name": "(cyclopentadienyl)ruthenium", "formula": "C5H5Ru", "spin": "doublet", "⟨S²⟩_in_ωB97M-V": 0.757, "spins_tried": ["doublet", "quartet", "sextet"], "electronic_energies_of_other_low_spins_over_this_one_kJ_per_mol": {"quartet": {"ωB97M-V": 23.9, "PBE0-D3(BJ)": 24.3, "r²SCAN-D4": 24.7, "ωB97M(2)": 49.0}}, "starts_relaxed": {"by the learned potential": 58, "by DFT, until clearly higher": 3}, "in_PBE0-D3(BJ)": {"bonds_to_the_centre": [{"ligand": "Cp", "count": 1, "binds": "by 5 of its 5 possible donor atoms", "distances_Å": {"Ru–C": [2.09, 2.115, 2.122, 2.164, 2.171]}, "sum_of_those_bonds'_orders": 2.41, "ligand's_intrinsic_charge_e": -0.34}], "centre's_charge_e": {"intrinsic": 0.34, "Bader": 0.32}, "centre's_intrinsic_spin_population": 0.81, "dipole_moment_D": 1.55, "highest_filled_level_eV": -4.06, "orbital_gap_eV": 2.35, "zero_point_energy_kJ_per_mol": 213.8, "entropy_at_298_K_J_per_mol_K": 319, "strongest_harmonic_infrared_bands_[cm⁻¹,km/mol]": [[252, 79], [792, 38], [819, 18], [985, 19], [1018, 22]], "atoms_Å": "Ru 0.000 0.000 0.000; C -0.900 1.960 -0.245; C 0.055 1.956 0.802; C 1.351 1.618 0.247; C 1.196 1.395 -1.143; C -0.211 1.515 -1.424; H -1.944 2.222 -0.171; H -0.132 2.215 1.834; H 2.278 1.585 0.799; H 1.974 1.165 -1.853; H -0.663 1.379 -2.396"}}, {"species": "Cp", "name": "cyclopentadienyl radical", "formula": "C5H5", "smiles": "[CH]1C=CC=C1", "spin": "doublet", "⟨S²⟩_in_ωB97M-V": 0.767}], "notes_on_the_results": {"doubts": ["ωB97M-V's reaction energy is 33 kJ/mol below CCSD(T)'s 634 (both electronic), so the main value is unsure.", "The reaction energy by ωB97M(2) lies 51 kJ/mol outside the range of ωB97M-V, PBE0-D3(BJ) and r²SCAN-D4. Either side may be wrong, as where one determinant describes a species badly."]}, "run_times": ["search over shapes, conformers and spins, with the learned potential OrbMol-v2, 3 runs (10 to 21 atoms): 20 to 157 s each on 4 vCPUs (AMD EPYC, Intel Xeon).", "PBE0-D3(BJ) relaxations and vibrations, in the DFT code (21 atoms): 470 s on 8 vCPUs (AMD EPYC).", "single points in four functionals, with PBE0's charges and bond orders, in the DFT code (21 atoms): 503 s on 8 vCPUs (AMD EPYC).", "PBE0-D3(BJ) relaxations and vibrations, in the DFT code, 2 runs (10 to 11 atoms): 28 to 550 s each on 4 vCPUs (AMD EPYC).", "single points in four functionals, with PBE0's charges and bond orders, in the DFT code, 3 runs (10 to 11 atoms): 54 to 447 s each on 4 vCPUs (AMD EPYC).", "PBE0 single points without and with spin–orbit coupling, in the DFT code (21 atoms): 17 s on 8 vCPUs (AMD EPYC).", "CCSD(T) in a triple-zeta basis, and MP2 in a quadruple-zeta one, in the DFT code (21 atoms): 28 s on one H100.", "PBE0 single points without and with spin–orbit coupling, in the DFT code, 2 runs (10 to 11 atoms): 14 to 79 s each on 4 vCPUs (AMD EPYC).", "CCSD(T) in a triple-zeta basis, and MP2 in a quadruple-zeta one, in the DFT code (11 atoms): 993 s on 16 vCPUs (AMD EPYC).", "CCSD(T) in a triple-zeta basis, and MP2 in a quadruple-zeta one, in the DFT code (10 atoms): 66 s on 8 vCPUs (AMD EPYC).", "PBE0-D3(BJ) single points of the two unrelaxed fragments, in the DFT code (11 atoms): 21 s on 8 vCPUs (AMD EPYC)."]}